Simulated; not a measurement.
{"property": "capture of carriers at a defect's level", "host": "silicon", "formula": "Si", "space_group": "Fd-3m", "defect": "Pd on a site of Si next to an interstitial H", "symbol": "Pd_Si–H_i", "level": "(+1/0)", "series": ["Capture at the levels of Pd_Si–H_i in silicon", "Capture at the (+1/0) level of Pd_Si in silicon, alone and with a neighbouring defect", "Capture at the (+1/0) level of H_i in silicon, alone and with a neighbouring defect"], "method": "Every value is calculated by DFT, and not measured, in our plane-wave PAW DFT code. Each is under its method's name: the screened hybrid HSE06; DD-r²SCAN, which is r²SCAN with a share of 1/ε∞ = 0.089 of unscreened exact exchange; the middle-range hybrid HISS; or plain r²SCAN, whose gap is too narrow. The cell has 216 sites, on r²SCAN's lattice, with a shifted 2×2×2 k-mesh and smooth cutoffs centred on 480 eV (HSE06 and HISS) and 510 eV (DD-r²SCAN and r²SCAN). Each charge's start came from a search of many sites, shapes and spins in r²SCAN and HSE06, on an earlier build. HSE06 relaxed those starts. To find two states that a downhill path joins, one charge's structure is then given the other charge and relaxed. Each method relaxed both states at those spins, and followed each along the line through the minima, with closed shells kept unpolarised. Lower electronic states were searched for at both minima's structures, and not at the other points. The points take a looser SCF tolerance than the default, which moved a test's energy by under 0.2 meV. Where the carrier leaves its orbital on the defect, the difference of the two curves is extended as a straight line. Levels have Kumagai and Oba's correction (Phys. Rev. B 89, 195205), and count from that method's own band edges. Cross-sections follow Alkauskas, Yan and Van de Walle (Phys. Rev. B 90, 075202), on each method's anharmonic curves. All take HSE06's electron–phonon coupling with the bands within 26 meV of the edge, uncorrected for the cell's charge, and a point charge's Sommerfeld factor at HSE06's harmonic mean mass. That analysis is by our own code. There is no spin–orbit coupling, dispersion term, vibrational entropy or narrowing of the gap by vibrations.", "lab_check": {"result": "This kind missed most of the marks that were set before it was compared with measurements. Only its levels passed. The figures are HSE06's, mostly for Si, Ge and GaN, and no gate oxide or silicon nitride was checked.", "levels": "Passed in HSE06 and DD-r²SCAN, and missed in the other two. 55 of 57 were found, and missed by 0.13 eV on average (10% of the gap), and by up to 0.67. DD-r²SCAN's missed by 0.13, HISS's by 0.18 and r²SCAN's by 0.28. Differences within a host missed by 0.14 eV, which is 90% of their mean size, though those over 0.2 eV had the right sign in 93% of pairs. The only three in oxides (Ga₂O₃ and ZnO) were all about 0.4 eV too shallow (34 to 71% of their depth). HSE06's gaps of GaN and AlN are 8% too narrow, and the other hybrids' 5 to 16% too wide. Oxides' gaps may be further off.", "relaxation_energies": "Missed. 20 were too large by 0.17 eV on average (53% of the measured mean), as an offset and not a factor, and the other hybrids' were larger still. In GaN about 0.07 eV of that comes from how the measured ones are defined. Changes within a host were good to 28%, and those over 0.1 eV had the right sign in 96% of pairs. Ten phonon energies were 37% too low, largely as they leave out the ions beyond the cell.", "light": "Missed. All 16 energies were too low, by 0.45 eV on average (17%; DD-r²SCAN's missed by 12% and HISS's by 11%) and by up to 1.3 in ZnO, though changes over 0.2 eV within a host all had the right sign. Ten widths in GaN were within 11% on average, but their order was unreliable.", "cross_sections": "Missed badly. 30 of 44 got a value. The 16 that release under three times their relaxation energy were off by a median factor of 10, and by up to 10⁵. The other 14 were off by a median factor of about 6,000, and by up to 10¹⁰ or more, nearly all too low, as were all 7 at attractive centres.", "barriers": "Missed. The cross-sections' own had a value for only 11, which missed by 0.02 eV on average, or as much as their size. Of the 16 classical barriers on the curves, 8 were under 0.1 eV, and the rest were 0.12 to 2.3 eV. So a high barrier or a small cross-section here doesn't show that the real capture is slow."}, "known_error": "A random sample, of 69 levels of 25 defects, was repeated in HSE06 in a cell about twice as large, at one k-point. In gaps over 2 eV the levels moved by 0.3% of the gap on average, the relaxation energies by 1.5% of their mean and the barriers by 5% of theirs. In narrower gaps those were 1.3%, 7% and 27%, the last mostly in a few cases. Cross-sections typically moved under twofold, but at worst by over 10⁵ (in Ge). By the later, fuller set of those repeats, about one in nine distances between the minima, and one in seven Huang–Rhys factors, moved by 10% or more. Searching 26 crossings in all coordinates changed their barriers by about 20% of their mean, and lowered 5 by over 0.1 eV. In a small cell, VASP's HSE06 repeated 172 sums of the two relaxation energies to 0.3% of their mean in the wider gaps, and to 0.5% in the narrower. In one more it ended in another electronic state, and was 55% higher. A barrier that rests on an extended curve is rough. Searching 61 defects again, with three times the random moves, found a lower state at 7 of their 183 stable charges (4%).", "definitions": "Q is the mass-weighted distance along the straight line from the higher charge's minimum (x = 0) to the lower's (x = 1). A charge's relaxation energy is its energy at the other's structure above its own minimum. Its phonon energy is from the cell's curvature along Q about that minimum, and its Huang–Rhys factor counts the phonons in its relaxation. A barrier on the curves is the least classical energy at which the two states meet, with the carrier at its band's edge. Tunnelling or a crossing off the line can make a real activation energy far lower, and a repulsive centre's field adds to it. Marcus's is (released − λ)²/4λ, for the mean relaxation energy λ, where the two are within twofold. A capture is inverted if it releases more than the final charge's relaxation energy. Light's energies are vertical ones, between the level and that band's edge. They're given where they lie in the gap and both charges keep the carrier on the defect, and don't show that it glows. A width is at half height, for a Gaussian. It takes one vibration along the line for all those in the cell, and so is narrower than they would give wherever soft and stiff ones both take part. A cross-section is for direct capture by many phonons alone, into one final structure, and is the coefficient over √(3kT/m), with the density-of-states mass. It leaves out capture through excited or hydrogen-like states, other vibrations, Auger capture and light, so a real one can be far larger. The carrier is taken to be in its band, though many oxides trap holes by themselves. A host's atom between the sites, with an empty site beside it, has sometimes just swung aside by about 1 Å, with its bonds whole. A small v is a vacancy.", "notes_with_values_in_HSE06_unless_they_name_another_method": ["Some of these results are doubtful; see the notes after them."], "band_gap_eV": {"HSE06": 1.14, "DD-r²SCAN": 1.15, "HISS": 1.42, "r²SCAN": 0.77}, "level_above_valence_band_eV": {"HSE06": 0.44, "DD-r²SCAN": 0.41, "HISS": 0.57, "r²SCAN": 0.27}, "distance_between_the_minima_u½Å": {"HSE06": 1.95, "DD-r²SCAN": 2.04, "HISS": 1.73, "r²SCAN": 1.94}, "longest_move_of_an_atom_Å": {"HSE06": 0.33, "DD-r²SCAN": 0.39, "HISS": 0.2, "r²SCAN": 0.4}, "states": [{"charge": 1, "net_spin_μB": 0, "structure_in_HSE06": "One Pd lies on a 4-fold site of Si, with 1 H at 1.69 Å and 4 Si at 2.33 to 2.48 Å. One H lies between the sites, with 1 Si at 1.64 Å and 1 Pd at 1.69 Å. Those two atoms are 1.69 Å apart.", "relaxation_energy_eV": {"HSE06": 0.13, "DD-r²SCAN": 0.13, "HISS": 0.13, "r²SCAN": 0.11}, "phonon_energy_meV": {"HSE06": 18, "DD-r²SCAN": 18, "HISS": 20, "r²SCAN": 18}, "Huang_Rhys_factor": {"HSE06": 7.2, "DD-r²SCAN": 7.3, "HISS": 6.7, "r²SCAN": 6.3}}, {"charge": 0, "net_spin_μB": 1, "structure_in_HSE06": "One Pd lies on a 4-fold site of Si, with 1 H at 1.67 Å and 4 Si at 2.33 to 2.43 Å. One H lies between the sites, with 1 Pd at 1.67 Å and 1 Si at 1.69 Å. Those two atoms are 1.67 Å apart.", "relaxation_energy_eV": {"HSE06": 0.11, "DD-r²SCAN": 0.11, "HISS": 0.12, "r²SCAN": 0.09}, "phonon_energy_meV": {"HSE06": 16, "DD-r²SCAN": 16, "HISS": 19, "r²SCAN": 15}, "Huang_Rhys_factor": {"HSE06": 6.8, "DD-r²SCAN": 7.1, "HISS": 6.3, "r²SCAN": 6.0}}], "electron_capture": {"reaction": "Pd_Si–H_i(+1) + e⁻ → Pd_Si–H_i(0)", "centre": "attractive", "energy_released_eV": {"HSE06": 0.7, "DD-r²SCAN": 0.73, "HISS": 0.85, "r²SCAN": 0.51}, "barrier_rests_on_an_extended_curve_in": "HSE06, DD-r²SCAN, HISS and r²SCAN", "barrier_on_the_curves_eV": {"HSE06": "1.0 to over 2.5, by where the extension begins", "DD-r²SCAN": 1.4, "HISS": 1.97, "r²SCAN": 0.94}, "Marcus's_barrier_eV": {"HSE06": 0.69, "DD-r²SCAN": 0.77, "HISS": 1.04, "r²SCAN": 0.41}, "emitted_light_eV": {"HSE06": 0.59, "DD-r²SCAN": 0.62, "HISS": 0.73, "r²SCAN": 0.42}, "its_width_at_0_K_eV": {"HISS": 0.09}, "absorbed_light_that_frees_the_carrier_eV": {"HSE06": 0.83, "DD-r²SCAN": 0.87, "HISS": 0.99, "r²SCAN": 0.62}, "doubts_on_the_cross_section": "An attractive centre often captures much faster through its hydrogen-like states.", "direct_multiphonon_cross_section_at_300_K_cm²": {"DD-r²SCAN": "under 1e-24", "HISS": "under 1e-24", "r²SCAN": 1.1e-21}, "in_HSE06": {"coupling_eV_per_u½Å": 0.011, "coupling_taken_at": "Pd_Si–H_i(0)", "Sommerfeld_factor_at_300_K": 7.4}}, "hole_capture": {"reaction": "Pd_Si–H_i(0) + h⁺ → Pd_Si–H_i(+1)", "centre": "neutral", "energy_released_eV": {"HSE06": 0.44, "DD-r²SCAN": 0.41, "HISS": 0.57, "r²SCAN": 0.27}, "barrier_rests_on_an_extended_curve_in": "HISS", "barrier_on_the_curves_eV": {"HSE06": "not found, as the level stops moving", "DD-r²SCAN": "not found, as the level stops moving", "HISS": "0.3 to 0.9, by where the extension begins", "r²SCAN": 0.17}, "Marcus's_barrier_eV": {"HSE06": 0.22, "DD-r²SCAN": 0.17, "HISS": 0.38, "r²SCAN": 0.07}, "emitted_light_eV": {"HSE06": 0.31, "DD-r²SCAN": 0.28, "HISS": 0.43, "r²SCAN": 0.15}, "its_width_at_0_K_eV": {"HSE06": 0.11, "DD-r²SCAN": 0.1, "HISS": 0.12, "r²SCAN": 0.09}, "absorbed_light_that_frees_the_carrier_eV": {"HSE06": 0.55, "DD-r²SCAN": 0.53, "HISS": 0.69, "r²SCAN": 0.36}, "direct_multiphonon_cross_section_at_300_K_cm²": {"r²SCAN": 1.2e-15}, "in_HSE06": {"coupling_eV_per_u½Å": 0.031, "coupling_taken_at": "Pd_Si–H_i(0)", "Sommerfeld_factor_at_300_K": 1.0}}, "agreement_between_methods": {"the_level_lies": {"in the gap's lower half": "HSE06, DD-r²SCAN, HISS and r²SCAN"}, "the_electron's_capture_is": {"inverted": "HSE06, DD-r²SCAN, HISS and r²SCAN"}, "the_hole's_capture_is": {"inverted": "HSE06, DD-r²SCAN, HISS and r²SCAN"}, "range_of_λ_among_the_hybrids_as_percent_of_its_mean": 5}, "atoms_in_HSE06": {"orbital_that_takes_the_carrier": "By Löwdin's projections at x = 0.5 and one k-point, which can make like atoms differ, it has 32% on Si4 (mostly p), 13% on Pd1 (mostly d) and 7% on Si5 (mostly p), and 11% on the half of the atoms that is furthest from the defect.", "bonds_and_near_distances_that_change_most_Å_from_+1_to_0": ["Si1–H1 1.638 → 1.692", "Si1–Pd1 2.485 → 2.430", "Si7–Si2 2.386 → 2.352", "Si5–Pd1 2.432 → 2.398", "Si9–Si6 2.390 → 2.361", "Si8–Si5 2.378 → 2.351"], "columns": "atom | place at x = 0, in Å from the defect's middle | move to x = 1, in Å | moments at x = 0 and 1, in μB", "nearest_atoms": ["H1 | 0.20 -0.58 0.58 | 0.06 0.26 0.20 | 0.00 0.01", "Pd1 | -0.20 0.58 -0.58 | 0.06 0.05 0.06 | 0.00 0.19", "Si1 | -1.34 -0.98 0.98 | 0.03 0.04 -0.07 | 0.00 0.06", "Si2 | -1.20 2.07 -2.07 | -0.01 -0.10 -0.03 | 0.00 0.03", "Si3 | 0.04 -2.29 2.29 | -0.01 0.04 -0.04 | 0.00 0.00", "Si4 | 1.38 1.97 0.65 | 0.05 0.04 0.08 | 0.00 0.21", "Si5 | 1.38 -0.65 -1.97 | -0.10 0.00 0.00 | 0.00 0.05", "Si6 | 2.71 0.59 2.06 | 0.04 0.04 0.04 | 0.00 0.02", "Si7 | -2.63 0.63 -3.33 | -0.03 0.00 -0.04 | 0.00 0.03", "Si8 | 0.03 -2.07 -3.31 | 0.00 -0.02 -0.03 | 0.00 0.03", "Si9 | 4.10 1.96 3.44 | 0.03 0.01 0.03 | 0.00 0.02"]}, "curves_in_HSE06": {"columns": "x | Q in u½Å | the cell's energy in eV above its own minimum, of Pd_Si–H_i(+1) | of Pd_Si–H_i(0). Brackets mark a point that the curve leaves out, as one charge's electrons are changing their state there or before it, and a dash one that wasn't obtained.", "points": ["-3.51 | -6.84 | 2.574 | –", "-2.64 | -5.14 | 1.410 | –", "-1.80 | -3.50 | 0.611 | –", "-0.90 | -1.75 | 0.137 | (0.268)", "0.00 | 0.00 | 0.000 | (0.110)", "0.25 | 0.49 | 0.009 | 0.066", "0.50 | 0.97 | 0.035 | 0.030", "0.75 | 1.46 | 0.076 | 0.008", "1.00 | 1.95 | 0.131 | 0.000", "1.90 | 3.70 | 0.408 | 0.095", "2.80 | 5.45 | 0.768 | 0.377", "3.70 | 7.20 | (1.260) | 0.875", "4.60 | 8.96 | – | 1.656"]}, "host_crystal": {"primitive_cell_Å": ["0.0000 2.7221 -2.7221", "-2.7221 -2.7221 0.0000", "0.0000 2.7221 2.7221"], "supercell_matrix": [[-3, -6, -3], [-3, 0, 3], [-3, 0, -3]], "nearest_image_Å": 16.3, "means_over_directions_in_HSE06": {"optical_permittivity": 11.22, "static_permittivity": 11.2}, "masses_of_one_band_and_valley_in_HSE06": {"electron": {"density_of_states": 0.32, "harmonic_mean": 0.26}, "hole": {"density_of_states": 0.57, "harmonic_mean": 0.22}}}, "notes_on_the_results": {"notes_with_values_in_HSE06_unless_they_name_another_method": ["In HSE06 and DD-r²SCAN the level stops moving along the line before it reaches the valence band. An excited state, which an extended curve may follow, or other motions could still take it there, so this doesn't show that holes are captured slowly.", "In HSE06 the range of the electron's barrier includes an extension from a point at which two orbitals seem to mix, which tends to be too high.", "In HSE06, DD-r²SCAN and r²SCAN the carrier changes its orbital on the defect between the minima. The curves keep to one orbital, so barriers beyond that change are less sure.", "In HISS the range of the hole's barrier includes an extension from a point at which two orbitals seem to mix, which tends to be too high."]}, "run_times": ["HSE06 relaxation and search for lower electronic states in our DFT code, 3 runs (217 atoms): 44 to 99 s each on one H200.", "HSE06 in our DFT code: both charges' relaxations, the points of both curves, and the searches for lower electronic states (217 atoms): 511 s on one H200.", "HSE06 relaxation of the perfect supercell, and band edges in the primitive cell, in our DFT code (216 atoms): 28 s on one H200.", "HSE06 electron–phonon couplings with the band edges in our DFT code (217 atoms): 507 s on one H200.", "DD-r²SCAN in our DFT code: both charges' relaxations, the points of both curves, and the searches for lower electronic states (217 atoms): 717 s on one H200.", "DD-r²SCAN relaxation of the perfect supercell, and band edges in the primitive cell, in our DFT code (216 atoms): 21 s on one H200.", "HISS in our DFT code: both charges' relaxations, the points of both curves, and the searches for lower electronic states (217 atoms): 575 s on one H200.", "HISS relaxation of the perfect supercell, and band edges in the primitive cell, in our DFT code (216 atoms): 29 s on one H200.", "r²SCAN in our DFT code: both charges' relaxations, the points of both curves, and the searches for lower electronic states (217 atoms): 2,487 s on 32 vCPUs (AMD EPYC).", "r²SCAN relaxation of the perfect supercell, and band edges in the primitive cell, in our DFT code (216 atoms): 48 s on 32 vCPUs (AMD EPYC)."]}